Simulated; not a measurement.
{"formula": "Li2UZr2S6", "space_group": "C2/m", "property": "plasma frequency and Fermi velocity", "method": {"name": "r²SCAN", "program": "The DFT code and BoltzTraP2 26.3.1", "known_error": "In our tests on 28 metals, its plasma frequencies missed the measured ones by 13% in the median and were mostly too high, most of all in the magnets Fe and FeSn, at 1.7 and 2.6 times the measured."}, "notes": ["BoltzTraP2 interpolated the bands from 998 irreducible k-points. The sums over the Fermi surface are at 300 K, without spin–orbit coupling. The plasma frequency is Drude's, unscreened. All electrons are taken to have one mean free path λ, which isn't calculated. Correlations that make electrons heavier are left out.", "In reality an actinide's 5f bands are much changed by spin–orbit coupling and by correlation, which are left out, so these figures are only a rough guide wherever those bands reach the Fermi level.", "These are the figures of the magnetic order that is given, and can change much with that order.", "The remaining notes are on the crystal's structure and ground state.", "A partly filled 5f shell has several states in r²SCAN, and a calculation can end in one that is up to 0.1 eV per atom above the lowest, with another gap and another ranking of the magnetic orders. In our tests, r²SCAN's volumes for metals with moments on uranium ran from 4% too small to 7% too large.", "DFT can miss strong correlation in the 5f bands of uranium, so the real states at the Fermi level may be quite different.", "r²SCAN can give a metal moments that are too large, or that the real one lacks, and can choose the wrong order."], "caution": "The crystal's structure or ground state is in some doubt; see the notes after the results.", "structure": {"cell": {"a": 6.474, "b": 11.319, "c": 6.586, "beta": 109.36}, "sites": [["Li", "4g", 0, 0.1691, 0], ["U", "2c", 0, 0, 0.5], ["Zr", "4h", 0, 0.3353, 0.5], ["S", "4i", 0.265, 0, 0.2519], ["S", "8j", 0.246, 0.323, 0.2556]], "relaxed_in": "r²SCAN", "starting_structure": "a calculated one from the Alexandria database"}, "values": {"plasma_frequency_eV": 1.9, "rms_fermi_velocity_1e5_m_per_s": 2.87, "resistivity_times_mean_free_path_1e-16_ohm_m2": 41.6, "lowest_plasma_frequency_eV": 1.21, "highest_plasma_frequency_eV": 2.2, "resistivity_times_mean_free_path_along_best_axis_1e-16_ohm_m2": 31.3, "resistivity_times_mean_free_path_along_worst_axis_1e-16_ohm_m2": 85.1}, "ground_state": {"method": "r²SCAN", "program": "dft", "energy_above_hull_meV_per_atom": 50, "magnetic_order": "antiferromagnetic"}, "notes_on_the_results": {"notes": ["The plasma frequency is 2.20 eV at 9° from a, 2.12 along b and 1.21 at 9° from the normal to the ab plane, with a root mean square of 1.90. On their own k-mesh, these sums have 0.35 states per eV and atom at the Fermi level.", "The resistivity times λ is 31.3 × 10⁻¹⁶ Ω m² at 9° from a, 35.2 along b and 85.1 at 9° from the normal to the ab plane, with a harmonic mean of 41.6.", "The remaining notes are on the crystal's structure and ground state.", "The ground state's moments on uranium are the spins alone, without the orbital moments that spin–orbit coupling brings. The real moments on uranium, and their order, may be quite different, and in many such metals they vanish."]}, "run_times": {"this_property": ["r²SCAN single point with band energies, 8 runs (22 atoms, 256 k-points, spin-polarised): from 2.5 min (bands at 141 k-points) to 5.5 min (bands at 499 k-points) on 16 vCPUs (Intel Xeon), summing to 33 min.", "BoltzTraP2, band interpolation and Boltzmann transport, 4 runs (22 atoms, 14 bands): from 5 s (55 irreducible k-points) to 9 s (998 irreducible k-points) on 4 vCPUs (AMD EPYC), summing to 25 s.", "Together these used 8.8 vCPU-hours."]}}